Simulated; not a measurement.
{"formula": "ZrNbCu2Ge4", "space_group": "P4mm", "property": "plasma frequency and Fermi velocity", "method": {"name": "r²SCAN", "program": "The DFT code and BoltzTraP2 26.3.1", "known_error": "In our tests on 28 metals, its plasma frequencies missed the measured ones by 13% in the median and were mostly too high, most of all in the magnets Fe and FeSn, at 1.7 and 2.6 times the measured."}, "notes": ["BoltzTraP2 interpolated the bands from 165 irreducible k-points. The sums over the Fermi surface are at 300 K, without spin–orbit coupling. The plasma frequency is Drude's, unscreened. All electrons are taken to have one mean free path λ, which isn't calculated. Correlations that make electrons heavier are left out."], "structure": {"cell": {"a": 3.719, "c": 9.132}, "sites": [["Zr", "1a", 0, 0, 0], ["Nb", "1b", 0.5, 0.5, 0.4649], ["Cu", "2c", 0.5, 0, 0.7289], ["Ge", "1a", 0, 0, 0.553], ["Ge", "1b", 0.5, 0.5, 0.9053], ["Ge", "2c", 0.5, 0, 0.2398]], "relaxed_in": "r²SCAN", "starting_structure": "a calculated one from the Open Quantum Materials Database"}, "values": {"plasma_frequency_eV": 3.21, "rms_fermi_velocity_1e5_m_per_s": 5.87, "resistivity_times_mean_free_path_1e-16_ohm_m2": 29.1, "lowest_plasma_frequency_eV": 1.76, "highest_plasma_frequency_eV": 3.73, "resistivity_times_mean_free_path_along_best_axis_1e-16_ohm_m2": 22.0, "resistivity_times_mean_free_path_along_worst_axis_1e-16_ohm_m2": 82.4}, "ground_state": {"method": "r²SCAN", "program": "dft", "energy_above_hull_meV_per_atom": 0, "magnetic_order": "none"}, "notes_on_the_results": {"notes": ["The plasma frequency is 3.73 eV in the ab plane and 1.76 along c, with a root mean square of 3.21. On their own k-mesh, these sums have 0.18 states per eV and atom at the Fermi level.", "The resistivity times λ is 22.0 × 10⁻¹⁶ Ω m² in the ab plane and 82.4 along c, with a harmonic mean of 29.1."]}, "run_times": {"this_property": ["r²SCAN single point with band energies, 2 runs (8 atoms, 384 k-points): 27 s (bands at 72 k-points) and 39 s (bands at 165 k-points) on 4 vCPUs (AMD EPYC).", "r²SCAN single point with band energies (8 atoms, 384 k-points, bands at 320 k-points): 18 s on 16 vCPUs (AMD EPYC).", "BoltzTraP2, band interpolation and Boltzmann transport, 2 runs (8 atoms, 4 bands): 3 s (72 irreducible k-points) and 3 s (165 irreducible k-points) on 4 vCPUs (AMD EPYC).", "Together these used 9.6 vCPU-minutes."]}}